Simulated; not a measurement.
{"formula": "Ni", "space_group": "R-3m", "property": "band gap", "method": {"name": "HSE06, without phonons or spin–orbit coupling", "program": "dft", "known_error": "In our tests HSE06 closed several narrow gaps, of up to 0.3 eV, and an optical one of 0.75 eV. A zero can also be false where the real crystal has a lower symmetry."}, "notes": ["The remaining notes are on the crystal's structure and ground state.", "r²SCAN can give a metal moments that are too large, or that the real one lacks, and can choose the wrong order."], "caution": "The crystal's structure or ground state is in some doubt; see the notes after the results.", "values": {"band_gap_eV": 0.0}, "measured": ["Measured on Ni (Fm-3m): band gap 0 eV (a metal, no gap)."], "structure": {"cell": {"a": 2.458, "c": 18.169}, "sites": [["Ni", "3a", 0, 0, 0], ["Ni", "6c", 0, 0, 0.2226]], "relaxed_in": "r²SCAN", "starting_structure": "a calculated one from the Alexandria database"}, "ground_state": {"method": "r²SCAN", "program": "dft", "energy_above_hull_meV_per_atom": 20, "band_gap_eV": 0.0, "magnetic_order": "ferromagnetic"}, "notes_on_the_results": {"notes": ["Neither spin has a gap at the Fermi level in HSE06.", "The remaining notes are on the crystal's structure and ground state.", "Another structure of this formula, a measured one (COD 9013024) in space group Fm-3m, lies 20 meV per atom below the crystal."]}, "run_times": {"this_property": ["HSE06 single point with band energies (3 atoms, 675 k-points, bands at 8 k-points, spin-polarised): 4.2 min on 16 vCPUs (AMD EPYC).", "HSE06 single point (3 atoms, 675 k-points, spin-polarised): 70 s on 16 vCPUs (AMD EPYC).", "Together these used 87 vCPU-minutes."]}}